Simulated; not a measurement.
{"formula": "Hf6RhZn5", "space_group": "Immm", "property": "relaxed structure and formation energy", "method": {"name": "r²SCAN", "program": "dft", "known_error": "On alloys and other crystals with few anions or none in our tests, it missed measured formation enthalpies by 0.05 eV per atom and volumes by 1.5% on average. Its competing phases and elements may have used any of our builds. Put on one zero, their energies agreed within 0.13 meV per atom in nine of ten, but about one magnetic run in fifty ended in another state."}, "notes": ["A learned potential took the relaxation's first steps, and DFT finished it. No distortion of lower symmetry was looked for, except any that an order of spins or orbitals brings, so the crystal may be unstable against one.", "The values with spin–orbit coupling rest on a further run, with no atom moved. All the others leave it out.", "The hull is built from a list of measured and predicted phases of these elements, in the same method. Most of those were relaxed by a learned potential and then loosely by DFT, which in a few left the potential's cell as it was.", "In our tests the cohesive energies of 22 transition metals missed by 0.4 eV per atom on average, and a compound carries its elements' errors in proportion.", "The states at the Fermi level are averaged over about 0.1 eV.", "A label such as Hf1 counts that element's sites, in the structure's order.", "The formation energy is relative to hcp Hf, fcc Rh and hcp Zn.", "Our list of phases has no other structure of this formula, so none was compared."], "values": {"formation_energy_eV_per_atom": -0.314, "energy_above_hull_meV_per_atom": 48, "cohesive_energy_eV_per_atom": 4.56, "band_gap_eV": 0.0, "states_at_fermi_level_per_eV_per_atom": 0.48, "unenhanced_sommerfeld_coefficient_mJ_per_K2_per_mol_of_atoms": 1.14, "density_g_per_cm3": 11.8, "volume_Å3_per_atom": 17.6, "magnetic_order": "none", "formation_energy_with_spin_orbit_eV_per_atom": -0.317, "band_gap_with_spin_orbit_eV": 0.0, "states_at_fermi_level_with_spin_orbit_per_eV_per_atom": 0.47, "dimensions_of_bonding": 3, "is_polar": false, "nearest_neighbours_Å": {"Hf–Zn": 2.82, "Hf–Rh": 2.83}, "neighbours": {"Hf1": "2 Rh at 2.83 Å, 6 Zn (2 at 2.84, 2 at 2.86 and 2 at 2.87 Å) and 6 Hf (1 at 3.24, 4 at 3.27 and 1 at 3.30 Å)", "Hf2": "7 Zn (1 at 2.82, 2 at 2.83 and 4 at 2.84 Å), 1 Rh at 2.83 Å and 6 Hf at 3.25 to 3.30 Å", "Rh": "8 Hf at 2.83 Å and 6 Zn (2 at 3.27 and 4 at 3.31 Å)", "Zn1": "8 Hf at 2.84 Å, 2 Rh at 3.27 Å and 4 Zn at 3.29 Å", "Zn2": "8 Hf (2 at 2.82, 4 at 2.83 and 2 at 2.87 Å), 4 Zn (2 at 3.25 and 2 at 3.27 Å) and 2 Rh at 3.31 Å", "Zn3": "8 Hf (6 at 2.84 and 2 at 2.86 Å) and 6 Zn (2 at 3.25, 2 at 3.27 and 2 at 3.29 Å)"}, "lowest_mixture_of_other_formulas": [{"formula": "Hf6Zn7", "space_group": "R-3m", "share_of_atoms": 0.677, "formation_energy_eV_per_atom": -0.256, "structure_is_from": "OQMD"}, {"formula": "HfRh", "space_group": "Cmcm", "share_of_atoms": 0.167, "formation_energy_eV_per_atom": -0.946, "structure_is_by_analogy": true}, {"formula": "Hf2Zn", "space_group": "I4/mmm", "share_of_atoms": 0.156, "formation_energy_eV_per_atom": -0.202, "structure_is_from": "the Materials Project"}], "energy_above_that_mixture_meV_per_atom": 48}, "structure": {"cell": {"a": 4.63, "b": 6.536, "c": 13.959}, "sites": [["Hf", "4g", 0, 0.2479, 0], ["Hf", "8l", 0, 0.2511, 0.3342], ["Rh", "2b", 0, 0.5, 0.5], ["Zn", "2c", 0.5, 0.5, 0], ["Zn", "4i", 0, 0, 0.1696], ["Zn", "4j", 0.5, 0, 0.3327]], "relaxed_in": "r²SCAN", "before_relaxation": {"source": "a calculated one from the Alexandria database", "space_group": "Immm", "cell": {"a": 4.662, "b": 6.574, "c": 14.056}, "sites": [["Hf", "4g", 0, 0.2475, 0], ["Hf", "8l", 0, 0.2514, 0.3346], ["Rh", "2b", 0, 0.5, 0.5], ["Zn", "2c", 0.5, 0.5, 0], ["Zn", "4i", 0, 0, 0.17], ["Zn", "4j", 0.5, 0, 0.3329]]}}, "notes_on_the_results": {"notes": ["No lower state came from starting with parallel or opposed spins."]}, "run_times": {"relaxation_and_ground_state": ["The learned potential PET-MAD, first guess at the structure, which DFT may not use (12 atoms): 21 s on 4 vCPUs (AMD EPYC).", "r²SCAN single point, 7 runs (12 atoms): from 13 s (144 k-points, light settings) to 39 s (144 k-points, spin-polarised, light settings) on 4 vCPUs (Intel Xeon), summing to 3.1 min.", "r²SCAN single point, 5 runs: from 16 s (12 atoms, 432 k-points) to 48 s (24 atoms, 72 k-points, spin-polarised, light settings) on 16 vCPUs (Intel Xeon), summing to 2.7 min.", "r²SCAN relaxation (12 atoms, 200 k-points, 5 steps): 17 s on 16 vCPUs (Intel Xeon).", "r²SCAN single point with band energies (12 atoms, 192 k-points, bands at 175 k-points): 37 s on 16 vCPUs (Intel Xeon).", "r²SCAN single point with density of states (12 atoms, 135 k-points, 1,080-point k-mesh for the density of states): 20 s on 16 vCPUs (Intel Xeon).", "r²SCAN+SOC single point with density of states (12 atoms, 135 k-points, 1,080-point k-mesh for the density of states): 91 s on 16 vCPUs (Intel Xeon).", "Together these used 1.7 vCPU-hours."]}}